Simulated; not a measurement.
{"series": "A surface atom hands back one end group and leaves with two (the surface: Si(110), with one H on each top Si atom; the site: 1; the atom's end groups: X₃; the atom's bonds to the solid: 1; the earlier steps: 2 × HX; the group that moves: X)", "what_changes": "the halogen X", "about": "These values are gathered from the members' own records, and the series may have further members that aren't given here. A pair of members is compared in the methods that have both. The methods disagree on it if two put it in opposite orders, each by more than any stated margin, and it's otherwise too close to tell if one is within that margin. Signs are counted likewise. A percentage is null where the mean size is within the margin. Agreement between methods doesn't show that they're right.", "quantities": [{"quantity": "the barrier from the lowest earlier minimum on the surface to the saddle, in eV"}, {"quantity": "the largest rise on the whole way from the reactants to the products, any desorption included, in eV"}, {"quantity": "the reaction energy, in eV", "methods_and_checks": ["Plane-wave PAW DFT on slabs in VASP 6.6.1, with no zero-point terms. A learned potential proposed the structures, r²SCAN+rVV10 converged them, and any other method is a single point on those. Against seven measured activation energies of eliminations from silanes, halodisilanes and germanes in the gas, r²SCAN+rVV10 with zero-point terms was off by 0.18 eV on average (8%), and missed our mark on the changes between like reactions (0.28 eV off, or about 100% of their mean size). On those molecules ωB97M-V (7%) and CCSD(T) (5%) met our marks. Taking SiF₂, SiCl₂, GeCl₂ or GeBr₂ out of a whole dimer on a perfect (100) terrace needed about twice the energy that their measured desorption temperatures imply (2.1 eV or 93% more, for an assumed prefactor of 10¹⁴ per second), which missed our mark, so a real face probably loses them by another route. These checks, and any counts of repeated searches, are from calculations in our DFT code, another code. The quickest 26 of 28 steps that were searched afresh in both codes had the same sort of outcome, though in one a search found only a part of the path. Their r²SCAN+rVV10 barriers and other energies differed by a mean 0.018 eV (under 2%), and by at most 0.05 eV but for two reaction energies (0.13 and 0.28 eV), whose searches probably found different products. The other 2 weren't compared. RPBE has no dispersion term, so can put a state that dispersion binds, as it does a large adsorbed molecule, far too high. The methods' agreement is therefore also counted without it. A value “on a cluster” is a hybrid's on the slab, corrected to the named method on a cluster that is cut from it, and so isn't independent of that hybrid's."], "agreement": {"margin": 0.03, "all methods but CCSD(T) on a cluster and RPBE and ωB97M-V on a cluster": {"on_each_pair's_order": {"agree": 1, "disagree": 0}}, "all methods": {"on_each_pair's_order": {"agree": 1, "disagree": 0}}, "HSE06-D3(BJ) against r²SCAN+rVV10": {"on_each_pair's_order": {"agree": 1, "disagree": 0}, "mean_difference": 0.115, "mean_absolute_difference_as_percent_of_the_mean_size": 16.8}, "rev-vdW-DF2 against r²SCAN+rVV10": {"on_each_pair's_order": {"agree": 1, "disagree": 0}, "mean_difference": -0.29, "mean_absolute_difference_as_percent_of_the_mean_size": 42.3}, "CCSD(T) on a cluster against r²SCAN+rVV10": {"on_each_pair's_order": {"agree": 1, "disagree": 0}, "mean_difference": -0.16, "mean_absolute_difference_as_percent_of_the_mean_size": 23.4}, "RPBE against r²SCAN+rVV10": {"on_each_pair's_order": {"agree": 1, "disagree": 0}, "mean_difference": -1.31, "mean_absolute_difference_as_percent_of_the_mean_size": 190.5}, "ωB97M-V on a cluster against r²SCAN+rVV10": {"on_each_pair's_order": {"agree": 1, "disagree": 0}, "mean_difference": -0.315, "mean_absolute_difference_as_percent_of_the_mean_size": 46.0}}}]}